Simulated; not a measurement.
{"formula": "BaRuZnH6", "space_group": "P312", "property": "relaxed structure and formation energy", "method": {"name": "r²SCAN", "program": "dft", "known_error": "On compounds other than oxides and halides in our tests, it missed measured formation enthalpies by 0.06 eV per atom and volumes by 1.6% on average. Its competing phases and elements may have used any of our builds. Put on one zero, their energies agreed within 0.13 meV per atom in nine of ten, but about one magnetic run in fifty ended in another state."}, "notes": ["The hull is built from a list of measured and predicted phases of these elements, in the same method. Most of those were relaxed by a learned potential and then loosely by DFT, which in a few left the potential's cell as it was.", "In our tests the cohesive energies of 22 transition metals missed by 0.4 eV per atom on average, and a compound carries its elements' errors in proportion.", "The formation energy leaves out zero-point energy, which matters with so much hydrogen.", "The formation energy is relative to bcc Ba, hcp Ru, hcp Zn and H₂ molecules.", "Our list of phases has no other structure of this formula, so none was compared.", "The gap in r²SCAN is typically 20 to 30% too narrow, by our tests."], "values": {"formation_energy_eV_per_atom": -0.323, "energy_above_hull_meV_per_atom": 50, "cohesive_energy_eV_per_atom": 2.97, "band_gap_eV": 1.17, "gap_is_direct": false, "least_direct_gap_eV": 1.32, "density_g_per_cm3": 4.9, "volume_Å3_per_atom": 11.65, "magnetic_order": "none", "dimensions_of_bonding": 3, "is_polar": false, "nearest_neighbours_Å": {"Ru–H": 1.7, "Zn–H": 1.88, "Ba–H": 2.5}, "neighbours": {"Ba": "6 H at 2.50 Å [BaH₆ octahedron, angles 81 to 103°]", "Ru": "6 H at 1.70 Å and 3 Zn at 2.74 Å [RuH₆ octahedron, angles 85 to 102°]", "Zn": "6 H at 1.88 Å and 3 Ru at 2.74 Å [ZnH₆ octahedron, angles 75 to 102°]", "H": "1 Ru at 1.70 Å, 1 Zn at 1.88 Å and 1 Ba at 2.50 Å"}, "shortest_distances_of_other_pairs_Å": {"Ba–Ru": 3.84, "Ba–Zn": 3.84}, "lowest_mixture_of_other_formulas": [{"formula": "BaRuH8", "space_group": "I-4m2", "share_of_atoms": 0.667, "formation_energy_eV_per_atom": -0.327, "structure_is_from": "our own calculations"}, {"formula": "Ba2RuH6", "space_group": "Fm-3m", "share_of_atoms": 0.2, "formation_energy_eV_per_atom": -0.666, "structure_is_from": "the Materials Project"}, {"formula": "RuZn6", "space_group": "Fm-3m", "share_of_atoms": 0.104, "formation_energy_eV_per_atom": -0.162, "structure_is_from": "OQMD"}, {"formula": "RuZn3", "space_group": "I4/mmm", "share_of_atoms": 0.03, "formation_energy_eV_per_atom": -0.175, "structure_is_from": "the Materials Project"}], "energy_above_that_mixture_meV_per_atom": 50}, "structure": {"cell": {"a": 4.747, "c": 5.374}, "sites": [["Ba", "1a", 0, 0, 0], ["Ru", "1d", "1/3", "2/3", 0.5], ["Zn", "1f", "2/3", "1/3", 0.5], ["H", "6l", 0.0293, 0.4072, 0.3081]], "relaxed_in": "r²SCAN", "before_relaxation": {"source": "a calculated one from the Alexandria database", "space_group": "P312", "cell": {"a": 4.781, "c": 5.33}, "sites": [["Ba", "1a", 0, 0, 0], ["Ru", "1d", "1/3", "2/3", 0.5], ["Zn", "1f", "2/3", "1/3", 0.5], ["H", "6l", 0.0303, 0.4148, 0.3019]]}}, "notes_on_the_results": {"notes": ["DFT reaches this structure both by itself and after a learned potential has taken the relaxation's first steps. No distortion of lower symmetry was looked for, except any that an order of spins or orbitals brings, so the crystal may be unstable against one.", "Through its 6 H, Ba shares corners with 6 Ru and 6 Zn. Through its 6 H, Ru shares edges with 3 Zn, and corners with 6 Ba. Through its 6 H, Zn shares edges with 3 Ru, and corners with 6 Ba.", "No moments survive from a start with parallel spins.", "The band gap is indirect, from a point near k = (0, 0, 0.29) to a point near k = (0.33, 0.33, 0.44). The least direct gap lies at a point near k = (0.33, 0.33, 0.38). Here k is in the reciprocal axes of the conventional cell."]}, "run_times": {"relaxation_and_ground_state": ["The learned potential PET-MAD, first guess at the structure, which DFT may not use (9 atoms): 9 s on 4 vCPUs (AMD EPYC).", "r²SCAN single point, 3 runs (9 atoms): from 13 s (5×5×5 k-mesh, spin-polarised) to 15 s (448 k-points) on 4 vCPUs (Intel Xeon), summing to 42 s.", "r²SCAN relaxation, 2 runs (9 atoms): 11 s (4×4×4 k-mesh, 4 steps) and 26 s (6×6×6 k-mesh, 8 steps) on 4 vCPUs (Intel Xeon).", "r²SCAN single point with band energies, 2 runs (9 atoms, 5×5×5 k-mesh): 14 s (bands at 34 k-points) and 20 s (bands at 97 k-points) on 4 vCPUs (Intel Xeon).", "Together these used 8.1 vCPU-minutes."]}}